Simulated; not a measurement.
{"material": "amorphous Si₀.₉Ba₀.₁O₁.₉ on 4H-SiC", "family": "amorphous insulators on GaN and silicon carbide", "design": {"channel": "4H-SiC", "host": "Si", "guest": "Ba", "share": 0.1, "nitrogen": 0}, "what": "one periodic stack of amorphous Si₀.₉Ba₀.₁O₁.₉ and 4H-SiC(0001), with two interfaces", "formula": "Ba4C120H24O82Si153", "method": "Quenched from the melt with the learned potential PET-MAD, and partly relaxed in r²SCAN with the channel's inner planes held. The barriers use this stack's line-up, HSE06 edges for the channel, and dielectric-dependent PBE0 edges for the vibrating glass. The channel is two mirrored halves, whose backs are capped with hydrogen and face each other across a gap.", "check_against_measurements": {"summary": "Barriers for holes were compared with 18 photoemission values from three groups, mostly of simple oxides on GaN. A change of insulator within one group's values was 0.63 eV off, against 1.03 eV for predicting no change, but among the metal oxides alone it was hardly better than predicting no change. Barriers for electrons failed the same check (1.6 eV off, no better than no change), and oxynitrides, the interface's own dipole and the other properties are unchecked.", "properties": {"barrier for holes": {"bar": "missed, with an error in a change of 0.63 eV, where 0.5 was allowed and predicting no change gives 1.03", "least_change_taken_as_resolved": "0.65 eV"}}, "failed": {"barrier for electrons": "an error in a change of 1.63 eV, against a bar of 0.50 and 1.60 for predicting no change"}}, "known_limit": "Against 12 measured cases on GaN and SiC, ten of this method's conduction edges were within about 0.8 eV, as often high as low. MgO's was about 3 eV too low, and that of an oxide of Al and Ti 1.5 eV too high. So a change in the barrier for electrons between insulators was no better than predicting none.", "caveats": ["By our own rule, a cell is partly crystallised if its cations' strongest Bragg peak is over half a perfect crystal's. Glassy ones have 0.15 to 0.4 of it, and some lie between.", "The hybrid's gaps of these glasses can miss those of real films by about 2 eV either way. Silica's is 9.9 eV against a measured 8.9 (Afanas'ev and Stesmans, 2000), and MgO's barriers on GaN are 2.3 eV for holes and 0.1 for electrons, against a measured 1.2 and 2.8 (Supardan and colleagues, 2019)."], "against_photoemission": "This very pair wasn't compared. In the check's SiO₂ on 4H-SiC, the insulator's conduction edge over the channel's valence edge is 0.13 eV above one group's measured value, and the barrier for holes is 0.88 eV above one group's measured value. This design may miss by another amount.", "quench_ps": 13.8, "partly_crystallised": false, "strongest_bragg_peak_of_the_cations": 0.204, "barriers_ev": {"electrons": 3.035, "holes": 2.106}, "r2scan_gap_at_one_k_point_ev": 2.322, "largest_force_left_ev_angstrom": 0.057, "structure_from_learned_potential": {"lattice_angstrom": [[9.228, 5.328, 0.0], [-9.228, 5.328, 0.0], [0.0, 0.0, 46.038]], "sites_fractional": [["Si", 0.9969, 0.4962, 0.5946], ["Si", 0.1611, 0.8308, 0.5923], ["Si", 0.9949, 0.9957, 0.5943], ["Si", 0.1581, 0.3246, 0.5947], ["Si", 0.323, 0.6642, 0.5976], ["Si", 0.3238, 0.161, 0.5929], ["Si", 0.4994, 0.4922, 0.5971], ["Si", 0.6558, 0.8248, 0.6003], ["Si", 0.4893, 0.0041, 0.5985], ["Si", 0.6658, 0.3326, 0.5925], ["Si", 0.8334, 0.667, 0.5935], ["Si", 0.8223, 0.1609, 0.5973], ["C", 0.1623, 0.6633, 0.5808], ["C", 0.3287, 0.9971, 0.5805], ["C", 0.1596, 0.162, 0.5802], ["C", 0.3308, 0.4977, 0.5844], ["C", 0.4937, 0.8337, 0.5858], ["C", 0.4948, 0.3287, 0.5808], ["C", 0.6614, 0.6638, 0.5833], ["C", 0.8242, 0.9936, 0.5841], ["C", 0.6591, 0.1616, 0.5819], ["C", 0.8331, 0.5001, 0.5806], ["C", 0.9963, 0.8325, 0.5791], ["C", 0.9918, 0.3267, 0.5819], ["Si", 0.1662, 0.6659, 0.5403], ["Si", 0.3334, 0.9996, 0.5401], ["Si", 0.1652, 0.1657, 0.5398], ["Si", 0.3333, 0.5001, 0.5417], ["Si", 0.4992, 0.8339, 0.5423], ["Si", 0.499, 0.333, 0.5402], ["Si", 0.6654, 0.6667, 0.5414], ["Si", 0.8308, 0.9982, 0.5417], ["Si", 0.665, 0.1648, 0.5408], ["Si", 0.834, 0.5004, 0.54], ["Si", 0.9994, 0.8334, 0.5394], ["Si", 0.998, 0.3316, 0.5408], ["C", 0.1667, 0.5, 0.527], ["C", 0.3333, 0.8333, 0.527], ["C", 0.1667, 1.0, 0.527], ["C", 0.3333, 0.3333, 0.527], ["C", 0.5, 0.6667, 0.527], ["C", 0.5, 0.1667, 0.527], ["C", 0.6667, 0.5, 0.527], ["C", 0.8333, 0.8333, 0.527], ["C", 0.6667, 1.0, 0.527], ["C", 0.8333, 0.3333, 0.527], ["C", 0.0, 0.6667, 0.527], ["C", 0.0, 0.1667, 0.527], ["Si", 0.1667, 0.5, 0.4859], ["Si", 0.3333, 0.8333, 0.4859], ["Si", 0.1667, 1.0, 0.4859], ["Si", 0.3333, 0.3333, 0.4859], ["Si", 0.5, 0.6667, 0.4859], ["Si", 0.5, 0.1667, 0.4859], ["Si", 0.6667, 0.5, 0.4859], ["Si", 0.8333, 0.8333, 0.4859], ["Si", 0.6667, 1.0, 0.4859], ["Si", 0.8333, 0.3333, 0.4859], ["Si", 0.0, 0.6667, 0.4859], ["Si", 0.0, 0.1667, 0.4859], ["C", 0.1667, 0.6667, 0.4722], ["C", 0.3333, 0.0, 0.4722], ["C", 0.1667, 0.1667, 0.4722], ["C", 0.3333, 0.5, 0.4722], ["C", 0.5, 0.8333, 0.4722], ["C", 0.5, 0.3333, 0.4722], ["C", 0.6667, 0.6667, 0.4722], ["C", 0.8333, 0.0, 0.4722], ["C", 0.6667, 0.1667, 0.4722], ["C", 0.8333, 0.5, 0.4722], ["C", 0.0, 0.8333, 0.4722], ["C", 0.0, 0.3333, 0.4722], ["Si", 0.1667, 0.6667, 0.4312], ["Si", 0.3333, 0.0, 0.4312], ["Si", 0.1667, 0.1667, 0.4312], ["Si", 0.3333, 0.5, 0.4312], ["Si", 0.5, 0.8333, 0.4312], ["Si", 0.5, 0.3333, 0.4312], ["Si", 0.6667, 0.6667, 0.4312], ["Si", 0.8333, 0.0, 0.4312], ["Si", 0.6667, 0.1667, 0.4312], ["Si", 0.8333, 0.5, 0.4312], ["Si", 0.0, 0.8333, 0.4312], ["Si", 0.0, 0.3333, 0.4312], ["C", 1.0, 0.5, 0.4176], ["C", 0.1667, 0.8333, 0.4176], ["C", 0.0, 0.0, 0.4176], ["C", 0.1667, 0.3333, 0.4176], ["C", 0.3333, 0.6667, 0.4176], ["C", 0.3333, 0.1667, 0.4176], ["C", 0.5, 0.5, 0.4176], ["C", 0.6667, 0.8333, 0.4176], ["C", 0.5, 1.0, 0.4176], ["C", 0.6667, 0.3333, 0.4176], ["C", 0.8333, 0.6667, 0.4176], ["C", 0.8333, 0.1667, 0.4176], ["Si", 1.0, 0.5, 0.3765], ["Si", 0.1667, 0.8333, 0.3765], ["Si", 0.0, 0.0, 0.3765], ["Si", 0.1667, 0.3333, 0.3765], ["Si", 0.3333, 0.6667, 0.3765], ["Si", 0.3333, 0.1667, 0.3765], ["Si", 0.5, 0.5, 0.3765], ["Si", 0.6667, 0.8333, 0.3765], ["Si", 0.5, 1.0, 0.3765], ["Si", 0.6667, 0.3333, 0.3765], ["Si", 0.8333, 0.6667, 0.3765], ["Si", 0.8333, 0.1667, 0.3765], ["C", 0.1667, 0.6667, 0.3628], ["C", 0.3333, 0.0, 0.3628], ["C", 0.1667, 0.1667, 0.3628], ["C", 0.3333, 0.5, 0.3628], ["C", 0.5, 0.8333, 0.3628], ["C", 0.5, 0.3333, 0.3628], ["C", 0.6667, 0.6667, 0.3628], ["C", 0.8333, 0.0, 0.3628], ["C", 0.6667, 0.1667, 0.3628], ["C", 0.8333, 0.5, 0.3628], ["C", 0.0, 0.8333, 0.3628], ["C", 0.0, 0.3333, 0.3628], ["H", 0.1667, 0.6667, 0.3395], ["H", 0.3333, 0.0, 0.3395], ["H", 0.1667, 0.1667, 0.3395], ["H", 0.3333, 0.5, 0.3395], ["H", 0.5, 0.8333, 0.3395], ["H", 0.5, 0.3333, 0.3395], ["H", 0.6667, 0.6667, 0.3395], ["H", 0.8333, 0.0, 0.3395], ["H", 0.6667, 0.1667, 0.3395], ["H", 0.8333, 0.5, 0.3395], ["H", 0.0, 0.8333, 0.3395], ["H", 0.0, 0.3333, 0.3395], ["Si", 0.0054, 0.51, 0.0012], ["Si", 0.1754, 0.8466, 0.0002], ["Si", 0.0028, 0.0077, 0.0012], ["Si", 0.17, 0.337, 0.0014], ["Si", 0.3298, 0.6638, 0.999], ["Si", 0.3415, 0.1756, 0.0005], ["Si", 0.5044, 0.5039, 0.0006], ["Si", 0.6658, 0.8417, 0.9976], ["Si", 0.5116, 0.0084, 0.9985], ["Si", 0.6721, 0.3406, 0.0022], ["Si", 0.8389, 0.6819, 0.997], ["Si", 0.8414, 0.1764, 0.0027], ["C", 0.1717, 0.6761, 0.0137], ["C", 0.344, 0.0096, 0.0129], ["C", 0.1722, 0.1712, 0.0142], ["C", 0.3371, 0.503, 0.0135], ["C", 0.4983, 0.8347, 0.0121], ["C", 0.5047, 0.3396, 0.0154], ["C", 0.6699, 0.6753, 0.0116], ["C", 0.8333, 0.0033, 0.0141], ["C", 0.6728, 0.1734, 0.0142], ["C", 0.838, 0.5116, 0.0126], ["C", 0.0047, 0.8408, 0.013], ["C", 0.0068, 0.3432, 0.0152], ["Si", 0.168, 0.6687, 0.0547], ["Si", 0.3356, 0.0017, 0.0544], ["Si", 0.1678, 0.1673, 0.0551], ["Si", 0.334, 0.5005, 0.0548], ["Si", 0.4994, 0.8333, 0.0539], ["Si", 0.5003, 0.3341, 0.0555], ["Si", 0.6676, 0.6687, 0.0539], ["Si", 0.8325, 0.9996, 0.0549], ["Si", 0.6671, 0.1673, 0.0551], ["Si", 0.8342, 0.5028, 0.0544], ["Si", 0.0003, 0.834, 0.0544], ["Si", 0.0012, 0.3351, 0.0555], ["C", 0.1667, 0.5, 0.0682], ["C", 0.3333, 0.8333, 0.0682], ["C", 0.1667, 1.0, 0.0682], ["C", 0.3333, 0.3333, 0.0682], ["C", 0.5, 0.6667, 0.0682], ["C", 0.5, 0.1667, 0.0682], ["C", 0.6667, 0.5, 0.0682], ["C", 0.8333, 0.8333, 0.0682], ["C", 0.6667, 1.0, 0.0682], ["C", 0.8333, 0.3333, 0.0682], ["C", 0.0, 0.6667, 0.0682], ["C", 0.0, 0.1667, 0.0682], ["Si", 0.1667, 0.5, 0.1094], ["Si", 0.3333, 0.8333, 0.1094], ["Si", 0.1667, 1.0, 0.1094], ["Si", 0.3333, 0.3333, 0.1094], ["Si", 0.5, 0.6667, 0.1094], ["Si", 0.5, 0.1667, 0.1094], ["Si", 0.6667, 0.5, 0.1094], ["Si", 0.8333, 0.8333, 0.1094], ["Si", 0.6667, 1.0, 0.1094], ["Si", 0.8333, 0.3333, 0.1094], ["Si", 0.0, 0.6667, 0.1094], ["Si", 0.0, 0.1667, 0.1094], ["C", 0.1667, 0.6667, 0.1231], ["C", 0.3333, 0.0, 0.1231], ["C", 0.1667, 0.1667, 0.1231], ["C", 0.3333, 0.5, 0.1231], ["C", 0.5, 0.8333, 0.1231], ["C", 0.5, 0.3333, 0.1231], ["C", 0.6667, 0.6667, 0.1231], ["C", 0.8333, 0.0, 0.1231], ["C", 0.6667, 0.1667, 0.1231], ["C", 0.8333, 0.5, 0.1231], ["C", 0.0, 0.8333, 0.1231], ["C", 0.0, 0.3333, 0.1231], ["Si", 0.1667, 0.6667, 0.1641], ["Si", 0.3333, 0.0, 0.1641], ["Si", 0.1667, 0.1667, 0.1641], ["Si", 0.3333, 0.5, 0.1641], ["Si", 0.5, 0.8333, 0.1641], ["Si", 0.5, 0.3333, 0.1641], ["Si", 0.6667, 0.6667, 0.1641], ["Si", 0.8333, 0.0, 0.1641], ["Si", 0.6667, 0.1667, 0.1641], ["Si", 0.8333, 0.5, 0.1641], ["Si", 0.0, 0.8333, 0.1641], ["Si", 0.0, 0.3333, 0.1641], ["C", 1.0, 0.5, 0.1776], ["C", 0.1667, 0.8333, 0.1776], ["C", 0.0, 0.0, 0.1776], ["C", 0.1667, 0.3333, 0.1776], ["C", 0.3333, 0.6667, 0.1776], ["C", 0.3333, 0.1667, 0.1776], ["C", 0.5, 0.5, 0.1776], ["C", 0.6667, 0.8333, 0.1776], ["C", 0.5, 1.0, 0.1776], ["C", 0.6667, 0.3333, 0.1776], ["C", 0.8333, 0.6667, 0.1776], ["C", 0.8333, 0.1667, 0.1776], ["Si", 1.0, 0.5, 0.2188], ["Si", 0.1667, 0.8333, 0.2188], ["Si", 0.0, 0.0, 0.2188], ["Si", 0.1667, 0.3333, 0.2188], ["Si", 0.3333, 0.6667, 0.2188], ["Si", 0.3333, 0.1667, 0.2188], ["Si", 0.5, 0.5, 0.2188], ["Si", 0.6667, 0.8333, 0.2188], ["Si", 0.5, 1.0, 0.2188], ["Si", 0.6667, 0.3333, 0.2188], ["Si", 0.8333, 0.6667, 0.2188], ["Si", 0.8333, 0.1667, 0.2188], ["C", 0.1667, 0.6667, 0.2325], ["C", 0.3333, 0.0, 0.2325], ["C", 0.1667, 0.1667, 0.2325], ["C", 0.3333, 0.5, 0.2325], ["C", 0.5, 0.8333, 0.2325], ["C", 0.5, 0.3333, 0.2325], ["C", 0.6667, 0.6667, 0.2325], ["C", 0.8333, 0.0, 0.2325], ["C", 0.6667, 0.1667, 0.2325], ["C", 0.8333, 0.5, 0.2325], ["C", 0.0, 0.8333, 0.2325], ["C", 0.0, 0.3333, 0.2325], ["H", 0.1667, 0.6667, 0.2557], ["H", 0.3333, 0.0, 0.2557], ["H", 0.1667, 0.1667, 0.2557], ["H", 0.3333, 0.5, 0.2557], ["H", 0.5, 0.8333, 0.2557], ["H", 0.5, 0.3333, 0.2557], ["H", 0.6667, 0.6667, 0.2557], ["H", 0.8333, 0.0, 0.2557], ["H", 0.6667, 0.1667, 0.2557], ["H", 0.8333, 0.5, 0.2557], ["H", 0.0, 0.8333, 0.2557], ["H", 0.0, 0.3333, 0.2557], ["O", 0.795, 0.1491, 0.632], ["O", 0.6021, 0.5489, 0.7168], ["O", 0.2917, 0.0349, 0.6821], ["Si", 0.1461, 0.5682, 0.6528], ["O", 0.7375, 0.6314, 0.9103], ["O", 0.2028, 0.7196, 0.9252], ["Si", 0.6068, 0.4038, 0.6501], ["Si", 0.518, 0.3421, 0.9533], ["O", 0.228, 0.2401, 0.6784], ["Si", 0.7958, 0.1496, 0.6681], ["O", 0.7609, 0.7659, 0.6823], ["O", 0.8451, 0.7151, 0.9619], ["Si", 0.9996, 0.1749, 0.9531], ["Si", 0.1912, 0.7337, 0.7506], ["O", 0.323, 0.9974, 0.9137], ["O", 0.2543, 0.1644, 0.7334], ["O", 0.8037, 0.9139, 0.8139], ["Si", 0.6233, 0.9617, 0.9394], ["O", 0.1326, 0.5588, 0.7419], ["Si", 0.4512, 0.6214, 0.8458], ["O", 0.3085, 0.1486, 0.6281], ["O", 0.3107, 0.5946, 0.8653], ["O", 0.5943, 0.7695, 0.854], ["Ba", 0.2713, 0.3343, 0.8977], ["O", 0.993, 0.0354, 0.7679], ["Si", 0.4372, 0.9716, 0.893], ["O", 0.5613, 0.1214, 0.8781], ["O", 0.6549, 0.8559, 0.9619], ["O", 0.6316, 0.7997, 0.6362], ["O", 0.0325, 0.8209, 0.9186], ["O", 0.509, 0.6318, 0.7583], ["Si", 0.1891, 0.8615, 0.9304], ["O", 0.1734, 0.457, 0.6715], ["Si", 0.4111, 0.5274, 0.7849], ["O", 0.2446, 0.4362, 0.7749], ["O", 0.7264, 0.5114, 0.6718], ["O", 0.7623, 0.0652, 0.9204], ["O", 0.516, 0.7259, 0.6973], ["O", 0.6944, 0.9788, 0.6793], ["O", 0.8307, 0.1441, 0.7862], ["O", 0.1716, 0.8108, 0.7208], ["O", 0.465, 0.0264, 0.6344], ["O", 0.3185, 0.4831, 0.7202], ["O", 0.6577, 0.3414, 0.9668], ["Si", 0.6936, 0.1456, 0.8021], ["Si", 0.7117, 0.4727, 0.9044], ["Si", 0.0809, 0.1254, 0.7394], ["O", 0.0178, 0.1779, 0.9189], ["O", 0.0663, 0.2705, 0.7367], ["O", 0.475, 0.4845, 0.8536], ["Si", 0.2174, 0.6816, 0.8592], ["O", 0.3309, 0.8504, 0.8696], ["Ba", 0.9365, 0.6715, 0.8154], ["O", 0.2746, 0.2302, 0.8444], ["O", 0.3673, 0.2003, 0.9644], ["O", 0.143, 0.2951, 0.629], ["O", 0.8667, 0.187, 0.9676], ["O", 0.8605, 0.6887, 0.6286], ["O", 0.854, 0.4754, 0.9178], ["O", 0.2938, 0.6619, 0.633], ["Si", 0.7019, 0.9263, 0.8398], ["Si", 0.0473, 0.7305, 0.6973], ["O", 0.5003, 0.2606, 0.6682], ["O", 0.0331, 0.0248, 0.71], ["Si", 0.1239, 0.2915, 0.6637], ["O", 0.4525, 0.4096, 0.7993], ["O", 0.5214, 0.4748, 0.6324], ["O", 0.4246, 0.6306, 0.8119], ["O", 0.5047, 0.4808, 0.9649], ["Ba", 0.3304, 0.9505, 0.8055], ["O", 0.4979, 0.8915, 0.9144], ["Si", 0.4868, 0.6031, 0.7226], ["O", 0.6807, 0.3466, 0.6272], ["Si", 0.747, 0.6211, 0.6971], ["O", 0.7023, 0.4296, 0.8708], ["O", 0.7555, 0.2723, 0.827], ["O", 0.0594, 0.5891, 0.8756], ["O", 0.583, 0.1399, 0.7788], ["O", 0.0013, 0.0319, 0.966], ["O", 0.019, 0.5241, 0.9661], ["Si", 0.2052, 0.1074, 0.6989], ["O", 0.9619, 0.1899, 0.6744], ["O", 0.6152, 0.9955, 0.8232], ["O", 0.0982, 0.946, 0.8316], ["O", 0.36, 0.8288, 0.7578], ["O", 0.1888, 0.8757, 0.9655], ["Si", 0.8669, 0.7694, 0.9273], ["O", 0.2976, 0.6211, 0.9639], ["Si", 0.3916, 0.1088, 0.6525], ["Si", 0.4379, 0.3426, 0.8321], ["O", 0.735, 0.23, 0.6866], ["O", 0.8459, 0.8945, 0.9137], ["O", 0.0109, 0.4945, 0.6299], ["O", 0.0983, 0.6432, 0.6768], ["O", 0.8912, 0.6482, 0.7141], ["Si", 0.9578, 0.4462, 0.8956], ["O", 0.1499, 0.3167, 0.9656], ["O", 0.7897, 0.0209, 0.8673], ["O", 0.0435, 0.0881, 0.8753], ["O", 0.0252, 0.8359, 0.6751], ["O", 0.0873, 0.4496, 0.9179], ["Si", 0.1845, 0.4407, 0.7424], ["O", 0.8466, 0.3064, 0.8775], ["O", 0.089, 0.7454, 0.7746], ["O", 0.5478, 0.3599, 0.9187], ["O", 0.9968, 0.974, 0.6299], ["O", 0.1813, 0.6918, 0.8268], ["O", 0.0384, 0.1594, 0.8198], ["Ba", 0.5406, 0.057, 0.7245], ["Si", 0.918, 0.0638, 0.796], ["Si", 0.6771, 0.2698, 0.8583], ["O", 0.1474, 0.8343, 0.6277], ["Si", 0.1531, 0.5749, 0.9435], ["O", 0.5259, 0.261, 0.8374], ["Si", 0.8846, 0.0456, 0.8973], ["Si", 0.6467, 0.8143, 0.6723], ["O", 0.5462, 0.0216, 0.9635], ["Si", 0.0035, 0.8322, 0.6411], ["Si", 0.105, 0.0896, 0.8427]]}, "structure_after_r2scan": {"lattice_angstrom": [[9.228, 5.328, 0.0], [-9.228, 5.328, 0.0], [0.0, 0.0, 46.038]], "sites_fractional": [["Si", 0.998, 0.4948, 0.5946], ["Si", 0.1623, 0.8297, 0.5923], ["Si", 0.9961, 0.9945, 0.5944], ["Si", 0.1591, 0.3232, 0.5948], ["Si", 0.3241, 0.6623, 0.5975], ["Si", 0.3255, 0.16, 0.5929], ["Si", 0.5012, 0.4909, 0.597], ["Si", 0.6568, 0.8227, 0.6], ["Si", 0.4908, 0.0025, 0.5981], ["Si", 0.6665, 0.3305, 0.5922], ["Si", 0.8346, 0.666, 0.5935], ["Si", 0.8233, 0.159, 0.5971], ["C", 0.1633, 0.6624, 0.5809], ["C", 0.3295, 0.9959, 0.5804], ["C", 0.161, 0.1612, 0.5803], ["C", 0.3318, 0.4961, 0.5846], ["C", 0.4946, 0.8321, 0.5858], ["C", 0.4958, 0.3275, 0.5807], ["C", 0.6626, 0.6625, 0.5831], ["C", 0.8254, 0.9921, 0.5841], ["C", 0.6606, 0.1603, 0.5817], ["C", 0.8338, 0.4988, 0.5807], ["C", 0.9973, 0.8315, 0.5791], ["C", 0.993, 0.3256, 0.5819], ["Si", 0.1663, 0.6657, 0.5404], ["Si", 0.3335, 0.9994, 0.5401], ["Si", 0.1653, 0.1654, 0.54], ["Si", 0.3336, 0.4996, 0.5418], ["Si", 0.4993, 0.8337, 0.5423], ["Si", 0.499, 0.3326, 0.5402], ["Si", 0.6657, 0.6664, 0.5414], ["Si", 0.8312, 0.9979, 0.5417], ["Si", 0.6651, 0.1645, 0.5408], ["Si", 0.8342, 0.5003, 0.5401], ["Si", 0.9996, 0.8333, 0.5395], ["Si", 0.9981, 0.3313, 0.5409], ["C", 0.1667, 0.5, 0.527], ["C", 0.3333, 0.8333, 0.527], ["C", 0.1667, 1.0, 0.527], ["C", 0.3333, 0.3333, 0.527], ["C", 0.5, 0.6667, 0.527], ["C", 0.5, 0.1667, 0.527], ["C", 0.6667, 0.5, 0.527], ["C", 0.8333, 0.8333, 0.527], ["C", 0.6667, 1.0, 0.527], ["C", 0.8333, 0.3333, 0.527], ["C", 0.0, 0.6667, 0.527], ["C", 0.0, 0.1667, 0.527], ["Si", 0.1667, 0.5, 0.4859], ["Si", 0.3333, 0.8333, 0.4859], ["Si", 0.1667, 1.0, 0.4859], ["Si", 0.3333, 0.3333, 0.4859], ["Si", 0.5, 0.6667, 0.4859], ["Si", 0.5, 0.1667, 0.4859], ["Si", 0.6667, 0.5, 0.4859], ["Si", 0.8333, 0.8333, 0.4859], ["Si", 0.6667, 1.0, 0.4859], ["Si", 0.8333, 0.3333, 0.4859], ["Si", 0.0, 0.6667, 0.4859], ["Si", 0.0, 0.1667, 0.4859], ["C", 0.1667, 0.6667, 0.4722], ["C", 0.3333, 0.0, 0.4722], ["C", 0.1667, 0.1667, 0.4722], ["C", 0.3333, 0.5, 0.4722], ["C", 0.5, 0.8333, 0.4722], ["C", 0.5, 0.3333, 0.4722], ["C", 0.6667, 0.6667, 0.4722], ["C", 0.8333, 0.0, 0.4722], ["C", 0.6667, 0.1667, 0.4722], ["C", 0.8333, 0.5, 0.4722], ["C", 0.0, 0.8333, 0.4722], ["C", 0.0, 0.3333, 0.4722], ["Si", 0.1667, 0.6667, 0.4312], ["Si", 0.3333, 0.0, 0.4312], ["Si", 0.1667, 0.1667, 0.4312], ["Si", 0.3333, 0.5, 0.4312], ["Si", 0.5, 0.8333, 0.4312], ["Si", 0.5, 0.3333, 0.4312], ["Si", 0.6667, 0.6667, 0.4312], ["Si", 0.8333, 0.0, 0.4312], ["Si", 0.6667, 0.1667, 0.4312], ["Si", 0.8333, 0.5, 0.4312], ["Si", 0.0, 0.8333, 0.4312], ["Si", 0.0, 0.3333, 0.4312], ["C", 1.0, 0.5, 0.4176], ["C", 0.1667, 0.8333, 0.4176], ["C", 0.0, 0.0, 0.4176], ["C", 0.1667, 0.3333, 0.4176], ["C", 0.3333, 0.6667, 0.4176], ["C", 0.3333, 0.1667, 0.4176], ["C", 0.5, 0.5, 0.4176], ["C", 0.6667, 0.8333, 0.4176], ["C", 0.5, 1.0, 0.4176], ["C", 0.6667, 0.3333, 0.4176], ["C", 0.8333, 0.6667, 0.4176], ["C", 0.8333, 0.1667, 0.4176], ["Si", 1.0, 0.5, 0.3765], ["Si", 0.1667, 0.8333, 0.3765], ["Si", 0.0, 0.0, 0.3765], ["Si", 0.1667, 0.3333, 0.3765], ["Si", 0.3333, 0.6667, 0.3765], ["Si", 0.3333, 0.1667, 0.3765], ["Si", 0.5, 0.5, 0.3765], ["Si", 0.6667, 0.8333, 0.3765], ["Si", 0.5, 1.0, 0.3765], ["Si", 0.6667, 0.3333, 0.3765], ["Si", 0.8333, 0.6667, 0.3765], ["Si", 0.8333, 0.1667, 0.3765], ["C", 0.1667, 0.6667, 0.3628], ["C", 0.3333, 0.0, 0.3628], ["C", 0.1667, 0.1667, 0.3628], ["C", 0.3333, 0.5, 0.3628], ["C", 0.5, 0.8333, 0.3628], ["C", 0.5, 0.3333, 0.3628], ["C", 0.6667, 0.6667, 0.3628], ["C", 0.8333, 0.0, 0.3628], ["C", 0.6667, 0.1667, 0.3628], ["C", 0.8333, 0.5, 0.3628], ["C", 0.0, 0.8333, 0.3628], ["C", 0.0, 0.3333, 0.3628], ["H", 0.1667, 0.6667, 0.3395], ["H", 0.3333, 0.0, 0.3395], ["H", 0.1667, 0.1667, 0.3395], ["H", 0.3333, 0.5, 0.3395], ["H", 0.5, 0.8333, 0.3395], ["H", 0.5, 0.3333, 0.3395], ["H", 0.6667, 0.6667, 0.3395], ["H", 0.8333, 0.0, 0.3395], ["H", 0.6667, 0.1667, 0.3395], ["H", 0.8333, 0.5, 0.3395], ["H", 0.0, 0.8333, 0.3395], ["H", 0.0, 0.3333, 0.3395], ["Si", 0.0045, 0.5065, 0.0012], ["Si", 0.1742, 0.8426, 0.9998], ["Si", 0.0019, 0.0048, 0.0011], ["Si", 0.1688, 0.3341, 0.0012], ["Si", 0.3294, 0.6616, 0.9992], ["Si", 0.3403, 0.1725, 0.0002], ["Si", 0.5039, 0.5012, 0.0002], ["Si", 0.6651, 0.838, 0.998], ["Si", 0.5104, 0.005, 0.9984], ["Si", 0.6716, 0.3376, 0.0021], ["Si", 0.8378, 0.6774, 0.9971], ["Si", 0.8401, 0.1733, 0.0024], ["C", 0.1707, 0.6734, 0.0137], ["C", 0.3424, 0.0065, 0.0126], ["C", 0.1716, 0.1689, 0.0141], ["C", 0.3367, 0.5004, 0.0132], ["C", 0.4976, 0.8323, 0.0123], ["C", 0.504, 0.337, 0.0152], ["C", 0.6694, 0.6722, 0.0116], ["C", 0.8327, 0.0009, 0.0141], ["C", 0.6719, 0.1708, 0.0141], ["C", 0.8374, 0.5084, 0.0125], ["C", 0.004, 0.8381, 0.0127], ["C", 0.0056, 0.3402, 0.0151], ["Si", 0.1678, 0.6683, 0.0546], ["Si", 0.3355, 0.0012, 0.0542], ["Si", 0.1678, 0.1669, 0.0549], ["Si", 0.3339, 0.4999, 0.0546], ["Si", 0.499, 0.8328, 0.0539], ["Si", 0.5001, 0.3337, 0.0553], ["Si", 0.6673, 0.6679, 0.0538], ["Si", 0.8324, 0.9992, 0.0548], ["Si", 0.6671, 0.1668, 0.0549], ["Si", 0.8341, 0.5022, 0.0543], ["Si", 0.0002, 0.8336, 0.0542], ["Si", 0.0011, 0.3347, 0.0553], ["C", 0.1667, 0.5, 0.0682], ["C", 0.3333, 0.8333, 0.0682], ["C", 0.1667, 1.0, 0.0682], ["C", 0.3333, 0.3333, 0.0682], ["C", 0.5, 0.6667, 0.0682], ["C", 0.5, 0.1667, 0.0682], ["C", 0.6667, 0.5, 0.0682], ["C", 0.8333, 0.8333, 0.0682], ["C", 0.6667, 1.0, 0.0682], ["C", 0.8333, 0.3333, 0.0682], ["C", 0.0, 0.6667, 0.0682], ["C", 0.0, 0.1667, 0.0682], ["Si", 0.1667, 0.5, 0.1094], ["Si", 0.3333, 0.8333, 0.1094], ["Si", 0.1667, 1.0, 0.1094], ["Si", 0.3333, 0.3333, 0.1094], ["Si", 0.5, 0.6667, 0.1094], ["Si", 0.5, 0.1667, 0.1094], ["Si", 0.6667, 0.5, 0.1094], ["Si", 0.8333, 0.8333, 0.1094], ["Si", 0.6667, 1.0, 0.1094], ["Si", 0.8333, 0.3333, 0.1094], ["Si", 0.0, 0.6667, 0.1094], ["Si", 0.0, 0.1667, 0.1094], ["C", 0.1667, 0.6667, 0.1231], ["C", 0.3333, 0.0, 0.1231], ["C", 0.1667, 0.1667, 0.1231], ["C", 0.3333, 0.5, 0.1231], ["C", 0.5, 0.8333, 0.1231], ["C", 0.5, 0.3333, 0.1231], ["C", 0.6667, 0.6667, 0.1231], ["C", 0.8333, 0.0, 0.1231], ["C", 0.6667, 0.1667, 0.1231], ["C", 0.8333, 0.5, 0.1231], ["C", 0.0, 0.8333, 0.1231], ["C", 0.0, 0.3333, 0.1231], ["Si", 0.1667, 0.6667, 0.1641], ["Si", 0.3333, 0.0, 0.1641], ["Si", 0.1667, 0.1667, 0.1641], ["Si", 0.3333, 0.5, 0.1641], ["Si", 0.5, 0.8333, 0.1641], ["Si", 0.5, 0.3333, 0.1641], ["Si", 0.6667, 0.6667, 0.1641], ["Si", 0.8333, 0.0, 0.1641], ["Si", 0.6667, 0.1667, 0.1641], ["Si", 0.8333, 0.5, 0.1641], ["Si", 0.0, 0.8333, 0.1641], ["Si", 0.0, 0.3333, 0.1641], ["C", 1.0, 0.5, 0.1776], ["C", 0.1667, 0.8333, 0.1776], ["C", 0.0, 0.0, 0.1776], ["C", 0.1667, 0.3333, 0.1776], ["C", 0.3333, 0.6667, 0.1776], ["C", 0.3333, 0.1667, 0.1776], ["C", 0.5, 0.5, 0.1776], ["C", 0.6667, 0.8333, 0.1776], ["C", 0.5, 1.0, 0.1776], ["C", 0.6667, 0.3333, 0.1776], ["C", 0.8333, 0.6667, 0.1776], ["C", 0.8333, 0.1667, 0.1776], ["Si", 1.0, 0.5, 0.2188], ["Si", 0.1667, 0.8333, 0.2188], ["Si", 0.0, 0.0, 0.2188], ["Si", 0.1667, 0.3333, 0.2188], ["Si", 0.3333, 0.6667, 0.2188], ["Si", 0.3333, 0.1667, 0.2188], ["Si", 0.5, 0.5, 0.2188], ["Si", 0.6667, 0.8333, 0.2188], ["Si", 0.5, 1.0, 0.2188], ["Si", 0.6667, 0.3333, 0.2188], ["Si", 0.8333, 0.6667, 0.2188], ["Si", 0.8333, 0.1667, 0.2188], ["C", 0.1667, 0.6667, 0.2325], ["C", 0.3333, 0.0, 0.2325], ["C", 0.1667, 0.1667, 0.2325], ["C", 0.3333, 0.5, 0.2325], ["C", 0.5, 0.8333, 0.2325], ["C", 0.5, 0.3333, 0.2325], ["C", 0.6667, 0.6667, 0.2325], ["C", 0.8333, 0.0, 0.2325], ["C", 0.6667, 0.1667, 0.2325], ["C", 0.8333, 0.5, 0.2325], ["C", 0.0, 0.8333, 0.2325], ["C", 0.0, 0.3333, 0.2325], ["H", 0.1667, 0.6667, 0.2557], ["H", 0.3333, 0.0, 0.2557], ["H", 0.1667, 0.1667, 0.2557], ["H", 0.3333, 0.5, 0.2557], ["H", 0.5, 0.8333, 0.2557], ["H", 0.5, 0.3333, 0.2557], ["H", 0.6667, 0.6667, 0.2557], ["H", 0.8333, 0.0, 0.2557], ["H", 0.6667, 0.1667, 0.2557], ["H", 0.8333, 0.5, 0.2557], ["H", 0.0, 0.8333, 0.2557], ["H", 0.0, 0.3333, 0.2557], ["O", 0.7957, 0.1435, 0.6319], ["O", 0.6005, 0.5326, 0.7149], ["O", 0.2938, 0.0305, 0.6819], ["Si", 0.1485, 0.5653, 0.6527], ["O", 0.7428, 0.6208, 0.9086], ["O", 0.1948, 0.7057, 0.9242], ["Si", 0.6088, 0.3994, 0.6498], ["Si", 0.5182, 0.3379, 0.9532], ["O", 0.2277, 0.2349, 0.6784], ["Si", 0.7948, 0.14, 0.6679], ["O", 0.7617, 0.7551, 0.6814], ["O", 0.8422, 0.7041, 0.9616], ["Si", 0.9978, 0.1704, 0.953], ["Si", 0.194, 0.7227, 0.7508], ["O", 0.3202, 0.9822, 0.9124], ["O", 0.2623, 0.1617, 0.7333], ["O", 0.8148, 0.896, 0.8153], ["Si", 0.6201, 0.9512, 0.9398], ["O", 0.1302, 0.5471, 0.7421], ["Si", 0.4627, 0.6055, 0.8466], ["O", 0.3118, 0.1473, 0.6281], ["O", 0.3193, 0.5767, 0.8654], ["O", 0.6059, 0.7519, 0.8557], ["Ba", 0.2693, 0.3228, 0.8982], ["O", 0.0063, 0.0244, 0.7691], ["Si", 0.4357, 0.9533, 0.893], ["O", 0.5616, 0.1017, 0.8781], ["O", 0.6526, 0.8477, 0.9624], ["O", 0.6312, 0.7927, 0.6359], ["O", 0.031, 0.8139, 0.9181], ["O", 0.5171, 0.6105, 0.7585], ["Si", 0.1864, 0.85, 0.9298], ["O", 0.1724, 0.452, 0.6716], ["Si", 0.4167, 0.5115, 0.7856], ["O", 0.2498, 0.434, 0.7761], ["O", 0.7351, 0.5046, 0.6707], ["O", 0.7563, 0.0527, 0.92], ["O", 0.5189, 0.7141, 0.6975], ["O", 0.6965, 0.9687, 0.679], ["O", 0.8422, 0.127, 0.7882], ["O", 0.1719, 0.8037, 0.7218], ["O", 0.467, 0.024, 0.6341], ["O", 0.3191, 0.4749, 0.7209], ["O", 0.6572, 0.3368, 0.9667], ["Si", 0.7008, 0.1238, 0.8029], ["Si", 0.7138, 0.46, 0.904], ["Si", 0.0887, 0.1179, 0.7405], ["O", 0.0124, 0.1693, 0.9188], ["O", 0.0705, 0.261, 0.7385], ["O", 0.4826, 0.4665, 0.8541], ["Si", 0.2244, 0.6613, 0.8589], ["O", 0.3349, 0.8304, 0.8694], ["Ba", 0.9484, 0.6556, 0.8179], ["O", 0.2817, 0.2107, 0.8475], ["O", 0.3665, 0.1967, 0.9641], ["O", 0.1425, 0.292, 0.6291], ["O", 0.8644, 0.1817, 0.9673], ["O", 0.8633, 0.6883, 0.6285], ["O", 0.8575, 0.4656, 0.9174], ["O", 0.2954, 0.658, 0.6329], ["Si", 0.7094, 0.9075, 0.8405], ["Si", 0.0507, 0.7271, 0.6975], ["O", 0.5004, 0.2582, 0.6683], ["O", 0.0387, 0.0194, 0.7108], ["Si", 0.1235, 0.2866, 0.6639], ["O", 0.4443, 0.3841, 0.8001], ["O", 0.5262, 0.4733, 0.6323], ["O", 0.4451, 0.6203, 0.8125], ["O", 0.5059, 0.4774, 0.9645], ["Ba", 0.3401, 0.9322, 0.8058], ["O", 0.4928, 0.8736, 0.9154], ["Si", 0.489, 0.5896, 0.7227], ["O", 0.6782, 0.3388, 0.6269], ["Si", 0.7488, 0.6108, 0.6963], ["O", 0.7041, 0.4111, 0.8709], ["O", 0.7589, 0.2472, 0.8284], ["O", 0.064, 0.5675, 0.8744], ["O", 0.5933, 0.121, 0.7793], ["O", 0.0006, 0.0281, 0.9659], ["O", 0.018, 0.5177, 0.966], ["Si", 0.2095, 0.1043, 0.699], ["O", 0.9617, 0.1831, 0.6745], ["O", 0.6195, 0.9701, 0.8229], ["O", 0.1088, 0.9264, 0.8346], ["O", 0.3643, 0.8122, 0.7567], ["O", 0.1888, 0.8667, 0.9648], ["Si", 0.8648, 0.7576, 0.9272], ["O", 0.2979, 0.6202, 0.964], ["Si", 0.3942, 0.106, 0.6524], ["Si", 0.4403, 0.3222, 0.8331], ["O", 0.7301, 0.217, 0.6863], ["O", 0.8394, 0.8816, 0.9149], ["O", 0.0132, 0.4935, 0.6299], ["O", 0.1074, 0.6456, 0.6767], ["O", 0.893, 0.6402, 0.7135], ["Si", 0.9602, 0.4316, 0.8959], ["O", 0.1479, 0.3128, 0.9654], ["O", 0.7954, 0.0102, 0.8672], ["O", 0.0455, 0.0687, 0.8772], ["O", 0.0279, 0.8325, 0.6754], ["O", 0.0897, 0.4388, 0.9186], ["Si", 0.1866, 0.4327, 0.7437], ["O", 0.8481, 0.2891, 0.8786], ["O", 0.099, 0.7385, 0.7758], ["O", 0.5492, 0.3523, 0.9185], ["O", 0.999, 0.9722, 0.63], ["O", 0.1924, 0.6697, 0.8261], ["O", 0.0516, 0.14, 0.8214], ["Ba", 0.5435, 0.0483, 0.7247], ["Si", 0.9298, 0.0471, 0.7978], ["Si", 0.6798, 0.2503, 0.859], ["O", 0.1492, 0.8335, 0.6277], ["Si", 0.1524, 0.5663, 0.9438], ["O", 0.5321, 0.2435, 0.8369], ["Si", 0.8819, 0.0325, 0.8981], ["Si", 0.6469, 0.8038, 0.672], ["O", 0.545, 0.0153, 0.9633], ["Si", 0.0059, 0.8307, 0.6414], ["Si", 0.1125, 0.069, 0.8453]]}, "definitions": "The barrier for holes is the channel's valence edge less the insulator's, and that for electrons is the insulator's conduction edge less the channel's. By our own rule, the glass's valence edge passes over one filled level for every 20 anions, which in oxides usually puts it 0.2 to 0.7 eV under the highest, and with nitrogen can put it further. Its conduction edge passes over up to as many empty levels that are spread over fewer than ten atoms.", "run_times": ["r²SCAN and HSE06 on the channel's crystal (8 atoms): 8 s on 16 vCPUs (Intel Xeon).", "melt, quench and vibrations of the glass with PET-MAD, 6 runs (113 atoms): 2,093 to 2,197 s each on 4 vCPUs (AMD EPYC).", "r²SCAN relaxation of the glass in the DFT code, 6 runs (113 atoms): 228 to 357 s each on 16 vCPUs (AMD EPYC, Intel Xeon).", "levels of the glass in the DFT code, once with HSE06 and twice with dielectric-dependent PBE0, 6 runs (113 atoms): 229 to 503 s each on 16 vCPUs (AMD EPYC, Intel Xeon).", "melt and quench of the insulator on the channel with PET-MAD, 10 runs (287 atoms): 700 to 5,873 s each on 16 vCPUs (AMD EPYC, Intel Xeon).", "r²SCAN relaxation of the stack in the DFT code, 10 runs (383 atoms): 205 to 491 s each on 16 vCPUs (Intel Xeon)."]}